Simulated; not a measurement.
{"material": "Fm-3m YB₁₂(111) on Pm-3m LaB₆(111)", "family": "joints between two conductors", "design": {"substrate": "LaB6", "film": "YB12", "fit": 1}, "method": "One abrupt interface between two stoichiometric slabs in vacuum, at 0 K, with the film strained to the substrate. Indices are on the axes of each space group's standard setting. Each crystal was relaxed beforehand in r²SCAN+rVV10 in VASP. The learned potential PET-MAD ranked its faces and endings, and with D3 chose the arrangement, and but for magnetic metals and some other magnets set the film's thinning and inner displacements and each slab's far face, which DFT holds as they are. r²SCAN+rVV10 in our DFT code (PAW, 480 eV, dipole correction) relaxed up to 6 Å on each side of the interface, and the same atoms of each slab alone, for up to three pairs of endings. The values are those of the pair with the highest work of separation less the cost of its two cuts, which is the potential's less what the bare slabs gain in DFT. That pair's bare film is then compared, by its shape, with a table, made once beforehand, of the substrates that this library's calculations relaxed for the same cut of its face. Here the most like of them lies clearly above the lowest in a cell that tiles this one, of those with no more paired anions. So the film is also started from that lowest slab, strained to fit, and relaxed and run in the same way as the search's. It ends 0.70 J/m² lower, so the work of separation, the film's bare levels and the contact potential are that film's.", "check_against_measurements": {"summary": "The works were compared with published values for 30 pairs. The 6 pairs of solid elements, whose values rest on estimated surface energies, were 0.27 J/m² off (root mean square), but the 24 of a metal on a carbide, nitride or boride, mostly measured as liquid drops and then raised by 28% (the median by which the solid metals' calculated surface energies exceed their liquids' measured surface tensions), were 1.3 J/m² too high on average, and their differences hardly beat predicting none (1.15 against 1.26 J/m²). The work functions of 41 faces, nearly all of elements, were 0.31 eV off, and 0.11 eV too low on average. Works between other compounds, and the distance, are unchecked. About a fifth of the library was added after this comparison: most of its magnets, ordered alloys and semimetals, every crystal of over 24 atoms, and those with Pr, Nd or a noble gas.", "properties": {"work of separation": {"bar": "missed, with an error in a change of 1.18 J/m², against a bar of 0.45 and 1.44 for predicting no change", "least_change_taken_as_resolved": "1.45 J/m²"}, "contact potential": {"bar": "missed, with an error in a change of 0.41 eV, against a bar of 0.30 and 0.82 for predicting no change", "least_change_taken_as_resolved": "0.45 eV"}}}, "warnings": ["Nothing tests how far the two crystals would react in time, or whether this interface could be grown. Other faces, endings or oxygen contents can give very different values."], "caution": "Some of these results are doubtful; see the notes after them.", "substrate": {"formula": "LaB6", "space_group": "Pm-3m", "lattice_lengths_A": [4.148, 4.148, 4.148], "face": "(111)", "cells_in_the_ending": 1, "outer_planes_before_relaxing": "B₃, La at 0.5 Å, B₃ at 1.0 Å, B₃ at 2.4 Å", "on_the_relaxed_bare_face": "each element's outermost atom lies at a depth of 0.0 Å for B and 0.4 Å for La", "bare_work_function_eV": 3.89}, "film": {"formula": "YB12", "space_group": "Fm-3m", "lattice_lengths_A": [7.488, 7.488, 7.488], "face": "(111)", "cells_in_the_ending": 1, "outer_planes_before_relaxing": "B₆, B₃ at 1.5 Å, Y at 2.2 Å, B₃ at 2.9 Å", "on_the_relaxed_bare_face": "each element's outermost atom lies at a depth of 0.0 Å for B and 2.4 Å for Y", "note": "The lattice lengths are the unstrained crystal's, and the bare levels the strained film's.", "bare_work_function_eV": 5.13}, "fit": "4 cells of YB₁₂(111) on 3 of LaB₆(111), with [1-10] along [1-21], in 89.4 Å² and 261 atoms; the film is strained by −4.0% and −4.0% in the plane and +0.4% along its normal", "values": {"work_of_separation_J_per_m2": 3.09, "shortest_distance_across_A": 1.69, "contact_potential_eV": 1.24}, "standard_errors": {}, "definitions": {"work_of_separation_J_per_m2": "The energy to part the interface into two relaxed slabs, with the film still strained.", "shortest_distance_across_A": "The shortest distance between an atom of the substrate and one of the film.", "contact_potential_eV": "The film's work function less the substrate's, on the bare faces that join."}, "search": ["the learned potential PET-MAD, with D3's dispersion, relaxed 32 placings of 2 pairs of endings, and has a work of separation of 3.71 J/m² for this one, against its own bare slabs", "LaB₆ ends, before relaxing and in one cell of its face, in B₃, La at 0.5 Å, B₃ at 1.0 Å, B₃ at 2.4 Å", "YB₁₂ ends, before relaxing and in one cell of its face, in B₆, B₃ at 1.5 Å, Y at 2.2 Å, B₃ at 2.9 Å"], "other_endings": ["with YB₁₂ ending in B₃, Y at 0.7 Å, B₃ at 1.4 Å, B₆ at 2.9 Å, the search's own cells rank 1.45 J/m² behind in the same DFT, and that pair was taken no further"], "bonding": "shortest distance across 1.69 Å (B–B, the film's atom first); contacts within 1.17 times their covalent radii and 0.7 Å of both atoms' shortest: B–B 30.2 per nm² at 1.69–1.96 Å, B–La 3.4 per nm² at 2.48 Å", "structure": {"cell_A": [[0.0, 10.16, 0.0], [-8.799, -5.08, 0.0], [0.0, 0.0, 38.4]], "symbols": "B B B La B B B B B B La B B B B B B La B B B B B B La B B B B B B La B B B B B B La B B B B B B La B B B B B B La B B B B B B La B B B B B B La B B B B B B La B B B B B B La B B B B B B La B B B B B B La B B B B B B La B B B B B B Y B B B B B B B B B B B B Y B B B B B B B B B B B B Y B B B B B B B B B B B B Y B B B B B B B B B B B B Y B B B B B B B B B B B B Y B B B B B B B B B B B B Y B B B B B B B B B B B B Y B B B B B B B B B B B B Y B B B B B B B B B B B B Y B B B B B B B B B B B B Y B B B B B B B B B B B B Y B B B B B B B B B", "substrate_atoms": 105, "positions_from_the_learned_potential_A": [[-0.81, 0.46, 7.4], [-2.93, 4.15, 7.39], [-5.06, 0.46, 7.39], [-5.87, 3.38, 7.8], [-2.07, 1.2, 8.12], [-2.93, 2.69, 8.12], [-3.79, 1.2, 8.12], [-3.8, 2.2, 9.6], [-2.93, 0.69, 9.61], [-2.07, 2.2, 9.6], [-5.86, -0.01, 10.16], [-4.99, 2.88, 10.58], [-5.87, 4.4, 10.58], [-6.75, 2.88, 10.58], [-6.75, 3.9, 12.02], [-5.87, 2.37, 12.02], [-4.99, 3.9, 12.02], [-2.93, 1.69, 12.5], [-7.92, 4.58, 13.0], [-5.87, 1.02, 13.0], [-3.81, 4.57, 13.0], [-0.89, 0.52, 14.42], [-2.93, 4.07, 14.43], [-4.98, 0.52, 14.42], [-5.86, 3.38, 14.95], [-2.05, 1.21, 15.43], [-2.93, 2.72, 15.46], [-3.81, 1.21, 15.43], [-3.82, 2.2, 16.92], [-2.92, 0.67, 16.86], [-2.03, 2.19, 16.92], [-5.85, -0.0, 17.09], [-4.94, 2.8, 18.16], [-5.83, 4.48, 18.17], [-6.84, 2.88, 18.17], [-3.74, 5.54, 7.4], [-5.86, -0.93, 7.39], [-7.99, 5.54, 7.39], [-0.01, 3.38, 7.8], [-5.0, 6.28, 8.12], [-5.86, -2.39, 8.12], [-6.73, -3.88, 8.12], [-6.73, -2.88, 9.6], [-5.87, 5.77, 9.61], [-5.0, -2.88, 9.6], [-8.8, 5.07, 10.16], [-7.92, -2.2, 10.58], [-0.0, 4.4, 10.58], [-0.88, 2.88, 10.58], [-0.88, 3.9, 12.02], [-0.0, 2.37, 12.02], [-7.92, -1.18, 12.02], [-5.87, 6.77, 12.5], [-2.06, 4.57, 13.0], [-8.8, -4.06, 13.0], [-6.75, -0.5, 13.0], [-3.83, 5.59, 14.42], [-5.87, -1.03, 14.42], [-7.92, -4.57, 14.43], [-8.79, -1.7, 14.97], [-5.01, 6.26, 15.43], [-5.89, -2.38, 15.43], [-6.76, -3.9, 15.46], [-6.75, -2.85, 16.92], [-5.86, 5.75, 16.92], [-4.99, -2.87, 16.86], [-0.01, 10.14, 17.09], [-7.86, -2.19, 18.17], [-0.04, 4.45, 18.17], [-0.91, 2.82, 18.17], [-6.67, 0.46, 7.4], [-8.8, 4.15, 7.39], [-2.12, 5.54, 7.39], [-2.94, -1.7, 7.8], [-7.94, 1.2, 8.12], [-8.8, 2.69, 8.12], [-0.86, 6.28, 8.12], [-0.87, 7.28, 9.6], [-8.8, 0.69, 9.61], [-7.93, 2.2, 9.6], [-2.93, 5.07, 10.16], [-2.05, 7.96, 10.58], [-2.93, -0.68, 10.58], [-3.81, -2.2, 10.58], [-3.81, -1.18, 12.02], [-2.93, 7.45, 12.02], [-2.05, -1.18, 12.02], [-8.8, 1.69, 12.5], [-4.99, -0.51, 13.0], [-2.94, 6.1, 13.0], [-0.88, -0.51, 13.0], [-6.75, 0.51, 14.43], [-8.8, 4.05, 14.42], [-2.04, 5.59, 14.41], [-2.93, 8.46, 15.06], [-7.91, 1.18, 15.46], [-8.78, 2.7, 15.43], [-0.86, 6.25, 15.43], [-0.89, 7.28, 16.86], [-0.02, 5.74, 16.92], [-7.92, 2.21, 16.92], [-2.93, 5.09, 17.09], [-2.03, 7.96, 17.98], [-2.95, -0.65, 17.98], [-3.83, 7.94, 17.98], [-0.46, 4.18, 31.0], [-0.46, 2.6, 31.01], [-7.89, -1.69, 31.01], [-2.94, 3.39, 30.44], [-0.98, 5.08, 29.71], [-0.97, 6.78, 29.71], [-2.45, 5.94, 29.71], [-7.36, -0.83, 28.25], [-8.78, -0.01, 28.25], [-7.35, -2.55, 28.26], [-8.78, -3.37, 28.26], [-1.47, 4.21, 28.26], [-1.47, 2.56, 28.26], [-1.97, 6.79, 26.8], [-1.96, 5.06, 26.8], [-0.47, 5.93, 26.8], [-0.0, 3.39, 26.1], [-2.44, 7.6, 25.39], [-2.43, 4.26, 25.39], [-8.34, 0.85, 25.39], [-0.03, 1.71, 23.93], [-1.45, 2.53, 23.93], [-0.02, 5.07, 23.93], [-1.45, 4.25, 23.93], [-2.93, 6.75, 23.93], [-2.94, 5.1, 23.93], [-7.93, -3.41, 22.46], [-7.75, -0.08, 22.46], [-1.93, 3.49, 22.46], [-1.49, 5.95, 21.79], [-8.48, -2.64, 21.01], [-8.14, -0.94, 21.01], [-0.98, 3.58, 21.01], [-1.51, 4.18, 19.37], [-2.98, 5.1, 19.56], [-1.46, 7.56, 19.51], [-2.99, 6.82, 19.27], [-0.08, 6.76, 19.84], [-0.06, 5.08, 19.79], [-0.46, 9.26, 31.0], [-0.46, 7.68, 31.01], [-7.89, 3.39, 31.01], [-2.94, -1.69, 30.44], [-0.98, 0.0, 29.71], [-0.97, 1.7, 29.71], [-2.45, 0.86, 29.71], [-7.36, 4.25, 28.25], [-8.78, 5.07, 28.25], [-7.35, 2.53, 28.26], [-8.78, 1.71, 28.26], [-1.47, 9.29, 28.26], [-1.47, 7.64, 28.26], [-1.97, 1.71, 26.8], [-1.96, -0.02, 26.8], [-0.47, 0.85, 26.8], [-0.0, 8.47, 26.1], [-2.44, 2.52, 25.39], [-2.43, -0.82, 25.39], [-8.34, -4.23, 25.39], [-0.03, 6.79, 23.93], [-1.45, 7.61, 23.93], [-0.02, -0.01, 23.93], [-1.45, -0.83, 23.93], [-2.93, 1.67, 23.93], [-2.94, 0.02, 23.93], [-7.85, 1.67, 22.53], [-7.8, 5.03, 22.47], [-1.93, 8.48, 22.42], [-1.48, 0.82, 21.79], [-8.25, 2.52, 21.18], [-8.22, 4.22, 21.01], [-0.99, 8.44, 20.94], [-1.49, 9.24, 19.26], [-2.88, 0.04, 19.51], [-1.44, 2.49, 19.79], [-2.88, 1.64, 19.84], [-8.73, -3.39, 19.37], [-8.79, 5.03, 19.56], [-4.86, 1.64, 31.0], [-4.86, 0.06, 31.01], [-3.49, 0.85, 31.01], [-7.34, 0.85, 30.44], [-5.38, 2.54, 29.71], [-5.37, 4.24, 29.71], [-6.85, 3.4, 29.71], [-2.96, 1.71, 28.25], [-4.38, 2.53, 28.25], [-2.95, -0.01, 28.26], [-4.38, -0.83, 28.26], [-5.87, 1.67, 28.26], [-5.87, 0.02, 28.26], [-6.37, 4.25, 26.8], [-6.36, 2.52, 26.8], [-4.87, 3.39, 26.8], [-4.4, 0.85, 26.1], [-6.84, 5.06, 25.39], [-6.83, 1.72, 25.39], [-3.94, 3.39, 25.39], [-4.42, -0.83, 23.93], [-5.85, -0.01, 23.93], [-4.42, 2.53, 23.93], [-5.85, 1.71, 23.93], [-7.33, 4.21, 23.93], [-7.34, 2.56, 23.93], [-3.44, -0.82, 22.42], [-3.39, 2.53, 22.53], [-6.32, 0.89, 22.46], [-5.87, 3.39, 21.78], [-3.88, 0.01, 20.94], [-3.93, 1.76, 21.18], [-5.41, 0.93, 21.01], [-5.89, 1.73, 19.35], [-7.38, 2.51, 19.74], [-5.87, 5.13, 19.74], [-7.29, 4.24, 19.35], [-4.42, 4.19, 19.34], [-4.35, 2.52, 19.74], [-4.86, 6.72, 31.0], [-4.86, 5.14, 31.01], [-3.49, 5.93, 31.01], [-7.34, -4.23, 30.44], [-5.38, -2.54, 29.71], [-5.37, -0.84, 29.71], [-6.85, -1.68, 29.71], [-2.96, 6.79, 28.25], [-4.38, 7.61, 28.25], [-2.95, 5.07, 28.26], [-4.38, 4.25, 28.26], [-5.87, 6.75, 28.26], [-5.87, 5.1, 28.26], [-6.37, -0.83, 26.8], [-6.36, -2.56, 26.8], [-4.87, -1.69, 26.8], [-4.4, 5.93, 26.1], [-6.84, -0.02, 25.39], [-6.83, -3.36, 25.39], [-3.94, -1.69, 25.39], [-4.42, 4.25, 23.93], [-5.85, 5.07, 23.93], [-4.42, -2.55, 23.93], [-5.85, -3.37, 23.93], [-7.33, -0.87, 23.93], [-7.34, -2.52, 23.93], [-3.48, 4.25, 22.46], [-3.43, 7.59, 22.42], [-6.37, 5.97, 22.53], [-5.84, -1.68, 21.79], [-3.97, 5.01, 21.01], [-3.94, 6.8, 20.94], [-5.43, 5.88, 21.18], [-5.85, -3.31, 19.84], [-7.3, -2.49, 19.79], [-5.83, 0.03, 19.56], [-7.36, -0.79, 19.37], [-4.33, -0.83, 19.27], [-4.46, -2.52, 19.52]], "relaxed_positions_A": [[-0.81, 0.46, 7.4], [-2.93, 4.15, 7.39], [-5.06, 0.46, 7.39], [-5.87, 3.38, 7.8], [-2.07, 1.2, 8.12], [-2.93, 2.69, 8.12], [-3.79, 1.2, 8.12], [-3.8, 2.2, 9.6], [-2.93, 0.69, 9.61], [-2.07, 2.2, 9.6], [-5.86, -0.01, 10.16], [-4.99, 2.88, 10.58], [-5.87, 4.4, 10.58], [-6.75, 2.88, 10.58], [-6.75, 3.9, 12.02], [-5.87, 2.37, 12.02], [-4.99, 3.9, 12.02], [-2.93, 1.69, 12.5], [-7.91, 4.57, 13.0], [-5.87, 1.02, 12.99], [-3.82, 4.57, 12.99], [-0.89, 0.51, 14.42], [-2.93, 4.06, 14.43], [-4.97, 0.51, 14.43], [-5.87, 3.38, 14.92], [-2.05, 1.21, 15.43], [-2.92, 2.73, 15.46], [-3.81, 1.2, 15.44], [-3.82, 2.2, 16.93], [-2.91, 0.67, 16.87], [-2.02, 2.19, 16.93], [-5.88, -0.01, 17.11], [-4.92, 2.8, 18.18], [-5.83, 4.49, 18.18], [-6.84, 2.86, 18.18], [-3.74, 5.54, 7.4], [-5.86, -0.93, 7.39], [-7.99, 5.54, 7.39], [-0.01, 3.38, 7.8], [-5.0, 6.28, 8.12], [-5.86, -2.39, 8.12], [-6.73, -3.88, 8.12], [-6.73, -2.88, 9.6], [-5.87, 5.77, 9.61], [-5.0, -2.88, 9.6], [-8.8, 5.07, 10.16], [-7.92, -2.2, 10.58], [-0.0, 4.4, 10.58], [-0.88, 2.88, 10.58], [-0.88, 3.9, 12.02], [0.0, 2.37, 12.02], [-7.92, -1.18, 12.02], [-5.87, 6.77, 12.5], [-2.06, 4.57, 12.99], [-8.79, -4.06, 12.99], [-6.75, -0.51, 12.99], [-3.83, 5.59, 14.43], [-5.87, -1.03, 14.42], [-7.92, -4.57, 14.44], [-8.8, -1.69, 14.89], [-5.0, 6.26, 15.43], [-5.88, -2.37, 15.43], [-6.77, -3.9, 15.47], [-6.75, -2.85, 16.93], [-5.86, 5.75, 16.93], [-4.98, -2.86, 16.86], [-0.01, 10.17, 17.11], [-7.84, -2.19, 18.19], [-0.05, 4.45, 18.19], [-0.9, 2.8, 18.19], [-6.67, 0.46, 7.4], [-8.8, 4.15, 7.39], [-2.12, 5.54, 7.39], [-2.94, -1.7, 7.8], [-7.94, 1.2, 8.12], [-8.8, 2.69, 8.12], [-0.86, 6.28, 8.12], [-0.87, 7.28, 9.6], [-8.8, 0.69, 9.61], [-7.93, 2.2, 9.6], [-2.93, 5.07, 10.16], [-2.05, 7.96, 10.58], [-2.93, -0.68, 10.58], [-3.81, -2.2, 10.58], [-3.81, -1.18, 12.02], [-2.93, 7.45, 12.02], [-2.05, -1.18, 12.02], [-8.8, 1.69, 12.5], [-4.98, -0.51, 12.99], [-2.93, 6.1, 12.99], [-0.88, -0.51, 12.99], [-6.75, 0.51, 14.43], [-8.8, 4.05, 14.43], [-2.04, 5.59, 14.42], [-2.93, 8.46, 14.96], [-7.91, 1.17, 15.46], [-8.78, 2.7, 15.44], [-0.87, 6.25, 15.43], [-0.9, 7.27, 16.86], [-0.02, 5.74, 16.93], [-7.91, 2.2, 16.93], [-2.93, 5.09, 17.11], [-2.03, 7.94, 17.97], [-2.93, -0.67, 17.96], [-3.82, 7.95, 17.95], [-0.46, 4.18, 31.07], [-0.46, 2.59, 31.08], [-7.89, -1.69, 31.08], [-2.94, 3.39, 30.51], [-0.99, 5.08, 29.78], [-0.98, 6.78, 29.78], [-2.45, 5.94, 29.78], [-7.36, -0.83, 28.33], [-8.79, -0.01, 28.32], [-7.36, -2.55, 28.33], [-8.78, -3.37, 28.33], [-1.48, 4.21, 28.33], [-1.48, 2.56, 28.33], [-1.98, 6.79, 26.87], [-1.97, 5.06, 26.87], [-0.47, 5.93, 26.87], [-0.01, 3.39, 26.17], [-2.44, 7.6, 25.46], [-2.44, 4.25, 25.46], [-8.34, 0.85, 25.46], [-0.03, 1.71, 24.0], [-1.45, 2.53, 24.0], [-0.03, 5.07, 24.0], [-1.45, 4.25, 24.0], [-2.94, 6.75, 24.0], [-2.94, 5.1, 24.0], [-7.93, -3.4, 22.53], [-7.76, -0.08, 22.53], [-1.92, 3.48, 22.52], [-1.51, 5.96, 21.85], [-8.49, -2.65, 21.05], [-8.12, -0.95, 21.05], [-0.98, 3.6, 21.05], [-1.5, 4.15, 19.39], [-2.96, 5.1, 19.59], [-1.44, 7.58, 19.52], [-2.97, 6.81, 19.25], [-0.1, 6.76, 19.92], [-0.07, 5.09, 19.84], [-0.46, 9.26, 31.07], [-0.46, 7.67, 31.08], [-7.89, 3.39, 31.08], [-2.94, -1.69, 30.51], [-0.99, -0.0, 29.78], [-0.98, 1.7, 29.78], [-2.45, 0.86, 29.78], [-7.36, 4.25, 28.33], [-8.79, 5.07, 28.32], [-7.36, 2.53, 28.33], [-8.78, 1.71, 28.33], [-1.48, 9.29, 28.33], [-1.48, 7.64, 28.33], [-1.98, 1.71, 26.87], [-1.97, -0.02, 26.87], [-0.47, 0.85, 26.87], [-0.01, 8.47, 26.17], [-2.44, 2.52, 25.46], [-2.44, -0.83, 25.46], [-8.34, -4.23, 25.46], [-0.03, 6.79, 24.0], [-1.45, 7.61, 24.0], [-0.03, -0.01, 24.0], [-1.45, -0.83, 24.0], [-2.94, 1.67, 24.0], [-2.94, 0.02, 24.0], [-7.84, 1.67, 22.59], [-7.83, 5.03, 22.54], [-1.93, 8.48, 22.47], [-1.48, 0.82, 21.88], [-8.23, 2.54, 21.24], [-8.24, 4.25, 21.06], [-0.98, 8.42, 20.97], [-1.48, 9.26, 19.25], [-2.91, 0.03, 19.5], [-1.43, 2.46, 19.84], [-2.87, 1.59, 19.94], [-8.7, -3.38, 19.39], [-8.8, 5.04, 19.59], [-4.86, 1.64, 31.07], [-4.86, 0.05, 31.08], [-3.49, 0.85, 31.08], [-7.34, 0.85, 30.51], [-5.39, 2.54, 29.78], [-5.38, 4.24, 29.78], [-6.85, 3.4, 29.78], [-2.96, 1.71, 28.33], [-4.39, 2.53, 28.32], [-2.96, -0.01, 28.33], [-4.38, -0.83, 28.33], [-5.88, 1.67, 28.33], [-5.88, 0.02, 28.33], [-6.38, 4.25, 26.87], [-6.37, 2.52, 26.87], [-4.87, 3.39, 26.87], [-4.41, 0.85, 26.17], [-6.84, 5.06, 25.46], [-6.83, 1.71, 25.46], [-3.94, 3.39, 25.46], [-4.43, -0.83, 24.0], [-5.85, -0.01, 24.0], [-4.42, 2.53, 24.0], [-5.85, 1.71, 24.0], [-7.34, 4.21, 24.0], [-7.34, 2.56, 24.0], [-3.44, -0.81, 22.47], [-3.39, 2.54, 22.6], [-6.32, 0.88, 22.53], [-5.87, 3.38, 21.83], [-3.86, 0.04, 20.97], [-3.94, 1.77, 21.24], [-5.42, 0.9, 21.06], [-5.89, 1.72, 19.38], [-7.37, 2.5, 19.77], [-5.87, 5.12, 19.77], [-7.29, 4.24, 19.37], [-4.41, 4.2, 19.37], [-4.35, 2.52, 19.77], [-4.86, 6.72, 31.07], [-4.86, 5.13, 31.08], [-3.49, 5.93, 31.08], [-7.34, -4.23, 30.51], [-5.39, -2.54, 29.78], [-5.38, -0.84, 29.78], [-6.85, -1.68, 29.78], [-2.96, 6.79, 28.33], [-4.39, 7.61, 28.32], [-2.96, 5.07, 28.33], [-4.38, 4.25, 28.33], [-5.88, 6.75, 28.33], [-5.88, 5.1, 28.33], [-6.38, -0.83, 26.87], [-6.37, -2.56, 26.87], [-4.87, -1.69, 26.87], [-4.41, 5.93, 26.17], [-6.84, -0.02, 25.46], [-6.83, -3.37, 25.46], [-3.94, -1.69, 25.46], [-4.43, 4.25, 24.0], [-5.85, 5.07, 24.0], [-4.42, -2.55, 24.0], [-5.85, -3.37, 24.0], [-7.34, -0.87, 24.0], [-7.34, -2.52, 24.0], [-3.47, 4.26, 22.54], [-3.44, 7.6, 22.48], [-6.38, 5.95, 22.6], [-5.84, -1.68, 21.87], [-3.94, 5.01, 21.05], [-3.99, 6.8, 20.96], [-5.43, 5.86, 21.25], [-5.8, -3.29, 19.95], [-7.28, -2.47, 19.85], [-5.83, 0.02, 19.59], [-7.37, -0.77, 19.39], [-4.34, -0.83, 19.24], [-4.44, -2.55, 19.49]], "largest_force_eV_per_A": 0.062}, "notes_on_the_results": {"warnings": ["The joined cell is the search's own, and wasn't started again from the lower bare film, so it may not be the lowest. A lower one would have a higher work, and could have another line-up and dipole.", "The comparison with measurements had each search's own bare slabs and joined cell, so it doesn't test a work that is found this way."]}, "run_times": ["structure search with the learned potential PET-MAD and D3 (261 atoms): 492 s on 16 vCPUs (Intel Xeon).", "r²SCAN+rVV10 relaxation of a slab in our DFT code, 5 runs (105 to 261 atoms): 45 to 367 s each on 16 vCPUs (AMD EPYC, Intel Xeon).", "r²SCAN+rVV10 single point of a slab in our DFT code, 5 runs (105 to 261 atoms): 26 to 517 s each on 16 vCPUs (AMD EPYC, Intel Xeon).", "r²SCAN+rVV10 relaxation of the film that starts from the table's slab in our DFT code (156 atoms): 414 s on 16 vCPUs (Intel Xeon).", "r²SCAN+rVV10 single point of the film that starts from the table's slab in our DFT code (156 atoms): 122 s on 16 vCPUs (Intel Xeon)."]}